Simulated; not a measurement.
{"formula": "C18H10CuN4O4", "space_group": "P-1", "property": "surface energy and band edges", "of": {"face": "(0 1 -2)", "termination": "H (out of OH2), with H at 0.65 Å, C at 0.74 Å, OH (out of OH2) at 0.86 Å and NH at 1.01 Å beneath it as cut"}, "method": {"name": "r²SCAN+rVV10 on a slab, with HSE06 for the band edges that are marked so", "program": "dft", "known_error": "Magnets with a gap are untested, and on ten faces of other crystals ionisation energies were on average 0.8 eV too low in r²SCAN and 0.4 eV off in HSE06, and up to 1.7 and 1.1 too low."}, "notes": ["The slab was started in the crystal's magnetic order, and no other was tried at the face.", "The band edges are the crystal's own, and leave out the face's states in the gap.", "Layers, chains or molecules can stay where the learned potential left them, with forces under the limit, so the outer atoms' moves are unsure.", "The moments are sizes, for each element's outermost atoms, however deep those lie. Each is within a sphere whose radius is about 0.4 of its atom's shortest bond, so a change in that bond at the face changes the value by that alone.", "The cut isn't flat, but goes round some atoms.", "The cut breaks 1.6 Cu–O (2.10 Å) bonds per nm², for the two new faces together.", "The slab's atoms weren't shaken in DFT, so any distortion that orders the orbitals at the face may have been missed. In our tests with a U on six faces whose ions have a choice of orbitals, shaking lowered two surface energies, by 12 and 23%.", "The slab is bare and stoichiometric. A learned potential (PET-OMat) chose its cut and starting positions, from which r²SCAN+rVV10 relaxed it, with its middle held. A reconstruction may have been missed.", "The remaining notes are on the crystal's structure and ground state.", "r²SCAN binds monovalent Cu in oxides too weakly against divalent Cu and the metal, by about 0.1 eV for each Cu atom in our test against measurement. So it makes Cu₂O unstable against CuO and Cu, though the real one is stable.", "Without a U, the gap in r²SCAN+rVV10 of a compound with moments on an open d shell can be several times too narrow.", "r²SCAN+rVV10 can choose the wrong magnetic order, or give one to a crystal that really has none."], "caution": "The crystal's structure or ground state is in some doubt; see the notes after the results.", "values": {"surface_energy_J_per_m2": 0.26, "ionisation_energy_eV": 6.09, "electron_affinity_eV": 4.43, "ionisation_energy_hse06_eV": 7.12, "electron_affinity_hse06_eV": 3.52, "gap_at_face_eV": 1.19, "filled_surface_states_above_valence_top_eV": 0.48, "tensile_surface_stress_averaged_over_directions_N_per_m": 0.0, "outer_atoms_move_out_from_slab_middle_A": {"H": 0.03}, "moment_within_spheres_of_topmost_atoms_μB": {"Cu": 0.6}, "their_moment_within_spheres_in_the_crystal_μB": {"Cu": 0.66}}, "structure": {"cell": {"a": 6.726, "b": 8.203, "c": 13.699, "alpha": 103.65, "beta": 95.37, "gamma": 93.64}, "sites": [["Cu", "2i", 0.0989, 0.5311, 0.4053], ["C", "2i", 0.0162, 0.5798, 0.8034], ["C", "2i", 0.0199, 0.1969, 0.4484], ["C", "2i", 0.0175, 0.0829, 0.5174], ["C", "2i", 0.0306, 0.7187, 0.9834], ["C", "2i", 0.0506, 0.8504, 0.1502], ["C", "2i", 0.1266, 0.0752, 0.8688], ["C", "2i", 0.1148, 0.6097, 0.9012], ["C", "2i", 0.1488, 0.2071, 0.0354], ["C", "2i", 0.169, 0.3492, 0.2151], ["C", "2i", 0.2567, 0.4128, 0.7361], ["C", "2i", 0.2518, 0.2416, 0.137], ["C", "2i", 0.2908, 0.5313, 0.9145], ["C", "2i", 0.3614, 0.4304, 0.8317], ["C", "2i", 0.3795, 0.7953, 0.406], ["C", "2i", 0.4295, 0.1721, 0.1622], ["C", "2i", 0.4242, 0.3259, 0.3346], ["C", "2i", 0.485, 0.7847, 0.7385], ["C", "2i", 0.4976, 0.043, 0.5477], ["O", "2i", 0.0197, 0.8547, 0.6435], ["O", "2i", 0.0721, 0.356, 0.4938], ["O", "2i", 0.32, 0.7094, 0.4671], ["O", "2i", 0.338, 0.7555, 0.3128], ["N", "2i", 0.0885, 0.4847, 0.7221], ["N", "2i", 0.1286, 0.7479, 0.0768], ["N", "2i", 0.2261, 0.1028, 0.9599], ["N", "2i", 0.2558, 0.3901, 0.3113], ["H", "2i", 0.0442, 0.1373, 0.5982], ["H", "2i", 0.1848, -0.0091, 0.8067], ["H", "2i", 0.1293, 0.8743, 0.2258], ["H", "2i", 0.3114, 0.3396, 0.6689], ["H", "2i", 0.3667, 0.5535, 0.9903], ["H", "2i", 0.3462, 0.8313, 0.7144], ["H", "2i", 0.4109, -0.009, 0.5979], ["H", "2i", 0.4961, 0.0867, 0.1036], ["H", "2i", 0.497, 0.3666, 0.8371], ["H", "2i", 0.4885, 0.36, 0.4131]], "relaxed_in": "r²SCAN+rVV10", "starting_structure": "a measured one from the Crystallography Open Database", "slab": {"atoms": 222, "thickness_A": 17.5, "surface_cell": {"a": 6.73, "b": 18.73, "gamma": 82.9}}}, "ground_state": {"method": "r²SCAN+rVV10", "program": "dft", "energy_above_hull_meV_per_atom": 247, "magnetic_order": "antiferromagnetic"}, "notes_on_the_results": {"notes": ["The remaining notes are on the crystal's structure and ground state.", "The crystal's relaxation moved far from the starting structure."]}, "run_times": {"this_property": ["The learned potential PET-OMat, first guess at the structure, which DFT may not use (74 atoms): 42 s on 4 vCPUs (Intel Xeon).", "The learned potential PET-OMat, screening and relaxations of candidate slabs, 8 runs: from 9 s (at most 96 atoms) to 14 min (at most 200 atoms, 1 face) on 16 vCPUs, summing to 49 min.", "r²SCAN+rVV10 relaxation in a fixed cell, 4 runs (spin-polarised, cell with vacuum): from 2.1 min (148 atoms, 3 k-points, 11 steps) to 8.8 min (148 atoms, 6 k-points, 16 steps) on 16 vCPUs, summing to 24 min.", "r²SCAN+rVV10 single point, 15 runs (spin-polarised): from 60 s (148 atoms, 6 k-points, cell with vacuum) to 26 min (222 atoms, 28 k-points, cell with vacuum) on 16 vCPUs, summing to 70 min.", "r²SCAN+rVV10 single point (222 atoms, 28 k-points, spin-polarised, cell with vacuum): 24 min on 32 vCPUs (Intel Xeon).", "r²SCAN+rVV10 single point with band energies, 3 runs (spin-polarised): from 65 s (74 atoms, 12 k-points, bands at 1 k-point) to 15 min (222 atoms, 6 k-points, bands at 17 k-points, cell with vacuum) on 16 vCPUs (Intel Xeon), summing to 24 min.", "HSE06 single point with band energies (74 atoms, 12 k-points, bands at 6 k-points, spin-polarised): 98 s on 32 vCPUs (AMD EPYC).", "HSE06 single point, 2 runs (148 atoms, 2 k-points, spin-polarised, cell with vacuum): 5.5 to 5.8 min each on 16 vCPUs (Intel Xeon).", "Together these used 61 vCPU-hours.", "These runs were for 4 cuts of its faces together."]}}